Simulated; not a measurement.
{"formula": "TaNb4Sb4", "space_group": "I4/m", "property": "plasma frequency and Fermi velocity", "method": {"name": "r²SCAN", "program": "The DFT code and BoltzTraP2 26.3.1", "known_error": "In our tests on 28 metals, its plasma frequencies missed the measured ones by 13% in the median and were mostly too high, most of all in the magnets Fe and FeSn, at 1.7 and 2.6 times the measured."}, "notes": ["BoltzTraP2 interpolated the bands from 404 irreducible k-points. The sums over the Fermi surface are at 300 K, without spin–orbit coupling. The plasma frequency is Drude's, unscreened. All electrons are taken to have one mean free path λ, which isn't calculated. Correlations that make electrons heavier are left out."], "structure": {"cell": {"a": 10.377, "c": 3.571}, "sites": [["Ta", "2a", 0, 0, 0], ["Nb", "8h", 0.3113, 0.3727, 0], ["Sb", "8h", 0.0538, 0.2917, 0]], "relaxed_in": "r²SCAN", "starting_structure": "a calculated one, made by putting other elements into a structure from the Materials Project or the Crystallography Open Database and relaxing it with the learned potential PET-OMat"}, "values": {"plasma_frequency_eV": 2.57, "rms_fermi_velocity_1e5_m_per_s": 3.46, "resistivity_times_mean_free_path_1e-16_ohm_m2": 27.8, "lowest_plasma_frequency_eV": 2.35, "highest_plasma_frequency_eV": 2.95, "resistivity_times_mean_free_path_along_best_axis_1e-16_ohm_m2": 20.8, "resistivity_times_mean_free_path_along_worst_axis_1e-16_ohm_m2": 33.4}, "ground_state": {"method": "r²SCAN", "program": "dft", "energy_above_hull_meV_per_atom": 0, "magnetic_order": "none"}, "notes_on_the_results": {"notes": ["The plasma frequency is 2.35 eV in the ab plane and 2.95 along c, with a root mean square of 2.57. On their own k-mesh, these sums have 0.45 states per eV and atom at the Fermi level.", "The resistivity times λ is 33.4 × 10⁻¹⁶ Ω m² in the ab plane and 20.8 along c, with a harmonic mean of 27.8."]}, "run_times": {"this_property": ["r²SCAN single point with band energies (9 atoms, 324 k-points, bands at 56 k-points): 20 s on 4 vCPUs (AMD EPYC).", "r²SCAN single point with band energies, 4 runs (9 atoms, 324 k-points): from 9 s to 17 s (both of those: bands at 320 k-points) on 16 vCPUs (AMD EPYC), summing to 52 s.", "BoltzTraP2, band interpolation and Boltzmann transport, 3 runs (9 atoms, 5 bands): from 3 s (56 irreducible k-points) to 5 s (404 irreducible k-points) on 4 vCPUs (AMD EPYC), summing to 12 s.", "Together these used 16 vCPU-minutes."]}}